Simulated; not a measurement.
{"formula": "BaYAgTe3", "space_group": "Cmcm", "property": "point defect", "of": {"defect": "interstitial H"}, "method": {"name": "r²SCAN+rVV10 supercell at one k-point, searched from several starting structures in PBEsol, corrected for its size, and set against HSE06's band edges", "program": "VASP 6.6.1, with our DFT code for the band edges and the permittivity, and pydefect 0.10.1 for the correction", "known_error": "Hydrogen's levels were 0.07 eV from measured ones on average in eight semiconductors; formation energies were 0.5 eV off for Schottky and Frenkel pairs, nearly all in halides, and a like calculation of neutral oxygen vacancies was 0.8 eV off."}, "notes": ["Charges from +1 to −1 were calculated, in a supercell of 48 atoms whose images lie 10.1 Å apart. There, at one mean-value k-point, away from Γ, VASP relaxed eleven defect structures with PBEsol, and then, with r²SCAN+rVV10, the best at each charge that the defect held. A relaxation stops, often at its first step in the second functional, once it is predicted to gain under 4 meV more in the first or 8 meV in the second, and that gain is counted. One that runs out of steps may have up to 50 meV left. The size correction (after Kumagai and Oba) uses a static permittivity of 13.5 to 16.9 by axis.", "H₂ is taken as no richer than at 1000 K and 1 bar, and all else is at 0 K.", "Only its likeliest places were calculated, so a lower one may have been missed. Only the nearest neighbours are listed, so longer bonds may be left out.", "The remaining notes are on the crystal's structure and ground state.", "r²SCAN+rVV10 puts Cu's and Ag's filled d levels too high, so such a compound's gap is typically 0.6 to 1.1 eV too narrow, and can close.", "With spin–orbit coupling a gap in r²SCAN+rVV10 is usually too narrow, so it needn't be nearer the real one than the gap without."], "caution": "Some of these results are doubtful; see the notes after them.", "structure": {"cell": {"a": 4.505, "b": 14.955, "c": 11.417}, "sites": [["Ag", "4c", 0, 0.4683, 0.25], ["Ba", "4c", 0, 0.7551, 0.25], ["Y", "4a", 0, 0, 0], ["Te", "4c", 0, 0.0797, 0.25], ["Te", "8f", 0, 0.3608, 0.0509]], "relaxed_in": "r²SCAN+rVV10", "starting_structure": "a measured one from the Crystallography Open Database"}, "values": {"host_band_gap_eV": 1.36, "stable_charges": [1, -1], "further_charges_may_be_stable": true, "transition_levels": [{"charges": "+1/-1", "above_valence_band_eV": 0.62, "below_conduction_band_eV": 0.74}], "formation_energy_with_fermi_level_at_valence_band_top_eV": {"+1": 1.33, "-1": 2.57}, "formation_energy_with_fermi_level_in_mid_gap_eV": 1.89, "growth_for_these_energies": {"favours_the_defect": "most", "chemical_potentials_from_elements_at_0_K_eV": {"H": -0.71}, "in_equilibrium_with": ["H₂ gas at 1000 K and 1 bar"]}}, "ground_state": {"method": "r²SCAN+rVV10", "program": "our DFT code", "energy_above_hull_meV_per_atom": 0, "magnetic_order": "none"}, "notes_on_the_results": {"notes": ["Aligned by the mean electrostatic potential, HSE06's valence-band top lies 0.25 eV below r²SCAN+rVV10's, and its conduction-band bottom 0.11 eV above r²SCAN+rVV10's, whose gap is 1.01 eV with the supercell's settings. These values leave out spin–orbit coupling, which narrows the ground state's gap by 0.23 eV. Unless it is said below, a deep level stays put while those edges move, so its depth changes by that edge's shift.", "The level (+1/−1) is where those two charges cross, but the charge 0 may be stable between them, since the search for a trapped hole found only one that has at most a quarter of its orbital on any one atom, and whose depth this method can't give. The charge of +1 may not be stable at all, since the state at a charge of 0 may lie lower.", "At a charge of +1, it has 1 Te at 1.72 Å, and one Ag atom has moved 0.7 Å away from it. At a charge of −1, it has 1 Y at 1.99 Å and 1 Ba at 2.37 Å.", "These further numbers aren't settled. A state at a charge of 0 isn't counted, since a carrier might trap itself more deeply. If it is counted, then by r²SCAN+rVV10's own states, at +1, 0 and −1, the metastable (0/−1) lies 0.33 eV above the valence-band top. At a charge of 0 the search for a trapped hole found one that is bound by 0.28 eV, but only 24% of it lies on its leading atom. The distortion that traps the hole costs 0.63 eV, so that its light would peak at 0.45 eV."]}, "run_times": {"this_property": ["Our DFT code, r²SCAN single point, 2 runs (12 atoms): 11 s (24 k-points) and 41 s (120 k-points) on 4 vCPUs.", "Our DFT code, r²SCAN single point with band energies (12 atoms, 24 k-points, bands at 49 k-points): 8 s on 16 vCPUs (AMD EPYC).", "Our DFT code, r²SCAN single point with band energies, 2 runs (12 atoms): 25 s (24 k-points, bands at 8 k-points) and 41 s (81 k-points, bands at 4 k-points) on 4 vCPUs (Intel Xeon).", "Our DFT code, HSE06 single point (12 atoms, 48 k-points): 76 s on 32 vCPUs (AMD EPYC).", "Our DFT code, r²SCAN DFPT Γ-point phonons, permittivity and Born charges with their ground state (12 atoms, 81 k-points, further k-points of its own for the field's response): 1.9 min on 16 vCPUs (AMD EPYC).", "pydefect, finite-size charge corrections, 16 runs: 2 to 3 s each on 4 vCPUs, summing to 41 s.", "Its runs, timed or not, include those on the perfect crystal, and any on an element, but not those behind its hull of competing phases."]}}